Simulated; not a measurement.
{"formula": "Na2ZnPt2O6", "space_group": "C2/m", "property": "phonon spectrum", "method": {"name": "harmonic phonons by finite displacements in r²SCAN", "program": "The DFT code for the forces and phonopy 4.13 for the interpolation, with our own scripts for the force constants and sums", "known_error": "In our tests of r²SCAN on insulators without moments, the highest optical frequency at Γ, without any longitudinal shift, was typically 1.3% from the measured one (91 crystals) and the entropy at 298 K 1.2% (62), with nine in ten within about 6 and 4%, but one soft polar mode was 30% too low."}, "notes": ["The force constants are from frozen waves at 6 distinct wavevectors, on a superlattice that is at least 10 Å across.", "The LO–TO splitting is from Born charges and ε∞ found by perturbation theory with r²SCAN.", "The optical frequencies at Γ are without the shift of the longitudinal modes.", "The sums over the modes are given whether or not the crystal survives to each temperature, and leave out anharmonicity and thermal expansion.", "An instability between the calculated wavevectors could be missed, as could a weak one to a uniform strain.", "The Debye temperature is that of a Debye spectrum with the same mean frequency, and can lie far from the usual one, which rests on the sound waves.", "The dispersion's lines are in the reciprocal axes of the conventional cell, and run from Γ up to the wave that doubles the primitive cell. A point with * is interpolated, which is least sure for the lowest branches, and can make a real mode imaginary. At ζ = 0 the longitudinal modes have their shift for that direction.", "Wavevectors q are in the reciprocal axes of the conventional cell. After ≡ comes the shortest equivalent one.", "The values leave out spin–orbit coupling.", "The remaining notes are on the crystal's structure and ground state.", "The gap of an oxide of Zn, Cd, In or tetravalent Sn in r²SCAN is often half the real one."], "structure": {"cell": {"a": 5.308, "b": 9.346, "c": 5.592, "beta": 108}, "sites": [["Na", "4g", 0, 0.1626, 0], ["Zn", "2c", 0, 0, 0.5], ["Pt", "4h", 0, 0.3346, 0.5], ["O", "4i", 0.2743, 0, 0.308], ["O", "8j", 0.2336, 0.1754, 0.6949]], "relaxed_in": "r²SCAN", "starting_structure": "a calculated one from the Alexandria database"}, "values": {"has_imaginary_modes": false, "highest_frequency_cm-1": 633, "optical_frequencies_at_gamma_cm-1": [113, 152, 156, 163, 193, 202, 207, 209, 212, 243, 253, 255, 328, 328, 333, 416, 422, 463, 480, 503, 519, 521, 536, 552, 556, 558, 559, 565, 568, 592], "highest_longitudinal_frequency_at_gamma_cm-1": 633, "frequencies_at_zone_boundary_cm-1": {"q = (0, 0, 1/2)": [43, 44, 79, 125, 141, 142, 166, 182, 198, 210, 221, 221, 251, 254, 264, 326, 330, 334, 416, 423, 472, 480, 505, 519, 519, 536, 554, 554, 556, 563, 568, 594, 603], "q = (1, 0, 0) ≡ (0, 1, 0)": [80, 98, 103, 121, 145, 148, 162, 174, 176, 195, 203, 205, 221, 229, 265, 325, 331, 335, 430, 433, 470, 503, 519, 526, 531, 532, 540, 557, 559, 568, 572, 593, 594], "q = (1/2, 1/2, 0)": [87, 94, 109, 122, 139, 154, 160, 171, 186, 189, 207, 216, 224, 237, 245, 324, 331, 346, 423, 436, 469, 499, 513, 522, 526, 534, 548, 556, 557, 566, 570, 594, 596], "q = (1/2, 1/2, 1/2)": [88, 98, 106, 129, 139, 149, 160, 171, 178, 189, 199, 209, 222, 238, 256, 320, 330, 344, 428, 432, 468, 500, 513, 524, 531, 537, 548, 556, 557, 560, 563, 592, 593], "q = (1, 0, 1/2) ≡ (0, 1, 1/2)": [90, 92, 113, 127, 130, 156, 169, 170, 172, 172, 207, 211, 231, 249, 260, 328, 334, 336, 416, 439, 466, 504, 522, 522, 532, 535, 547, 555, 558, 562, 567, 584, 586]}, "dispersion_cm-1": {"(ζ, 0, 0)": {"ζ = 0": [0, 0, 0, 113, 152, 161, 163, 193, 202, 207, 212, 221, 250, 253, 255, 328, 328, 333, 416, 423, 463, 480, 519, 521, 536, 541, 552, 556, 558, 563, 568, 592, 630], "ζ = 1/2*": [85, 96, 116, 118, 135, 152, 163, 166, 180, 190, 214, 222, 225, 229, 246, 320, 344, 349, 418, 430, 468, 504, 510, 521, 523, 523, 546, 560, 564, 566, 572, 583, 607], "ζ = 1": [80, 98, 103, 121, 145, 148, 162, 174, 176, 195, 203, 205, 221, 229, 265, 325, 331, 335, 430, 433, 470, 503, 519, 526, 531, 532, 540, 557, 559, 568, 572, 593, 594]}, "(0, ζ, 0)": {"ζ = 0": [0, 0, 0, 113, 156, 158, 163, 193, 207, 209, 212, 221, 243, 253, 255, 328, 328, 333, 419, 422, 463, 480, 503, 521, 536, 549, 552, 556, 559, 565, 565, 592, 632], "ζ = 1/2*": [37, 56, 98, 114, 142, 150, 162, 184, 197, 201, 206, 216, 235, 239, 258, 322, 326, 341, 424, 431, 465, 491, 506, 528, 535, 543, 544, 555, 560, 562, 572, 584, 622], "ζ = 1": [80, 98, 103, 121, 145, 148, 162, 174, 176, 195, 203, 205, 221, 229, 265, 325, 331, 335, 430, 433, 470, 503, 519, 526, 531, 532, 540, 557, 559, 568, 572, 593, 594]}, "(0, 0, ζ)": {"ζ = 0": [0, 0, 0, 119, 152, 157, 163, 193, 202, 207, 210, 212, 253, 255, 277, 328, 333, 338, 416, 422, 463, 480, 504, 519, 521, 536, 552, 556, 558, 560, 568, 592, 606], "ζ = 1/4*": [30, 31, 55, 121, 146, 151, 164, 187, 201, 206, 217, 217, 252, 255, 271, 327, 333, 334, 416, 423, 468, 480, 504, 519, 520, 535, 552, 555, 558, 561, 569, 593, 605], "ζ = 1/2": [43, 44, 79, 125, 141, 142, 166, 182, 198, 210, 221, 221, 251, 254, 264, 326, 330, 334, 416, 423, 472, 480, 505, 519, 519, 536, 554, 554, 556, 563, 568, 594, 603]}}, "density_of_states": {"bin_width_cm-1": 40, "percent_of_modes": [0, 3, 7, 9, 10, 10, 5, 1, 9, 0, 6, 3, 7, 16, 11, 2]}, "mean_frequency_cm-1": 346, "mean_frequency_by_element_cm-1": {"Na": 195, "Zn": 180, "Pt": 200, "O": 473}, "debye_temperature_of_the_mean_frequency_K": 664, "widest_gap_cm-1": 53, "branch_groups": [{"branches": 15, "range_cm-1": [0, 277], "kinetic_energy_percent": {"Na": 39, "Pt": 34, "Zn": 19}}, {"branches": 3, "range_cm-1": [316, 356], "kinetic_energy_percent": {"O": 91}}, {"branches": 2, "range_cm-1": [409, 439], "kinetic_energy_percent": {"O": 91}}, {"branches": 13, "range_cm-1": [461, 633], "kinetic_energy_percent": {"O": 94}}], "zero_point_energy_meV_per_atom": 64.4, "vibrational_free_energy_meV_per_atom": {"50 K": 64, "100 K": 63, "200 K": 53, "298 K": 37, "600 K": -51, "1000 K": -222}, "vibrational_entropy_J_per_K_mol_atoms": {"50 K": 1.3, "100 K": 4.9, "200 K": 12.8, "298 K": 19.8, "600 K": 34.9, "1000 K": 47.1}, "isochoric_heat_capacity_J_per_K_mol_atoms": {"50 K": 2.9, "100 K": 7.9, "200 K": 15.3, "298 K": 19.3, "600 K": 23.3, "1000 K": 24.3}, "isochoric_specific_heat_at_298_K_J_per_g_K": 0.355, "mean_on_site_force_constant_N_per_m": {"Na": 55, "Zn": 149, "Pt": 684, "O": 225}, "rms_displacement_along_one_axis_at_298_K_Å": {"Na": 0.108, "Zn": 0.082, "Pt": 0.059, "O": 0.077}, "rms_displacement_along_one_axis_at_0_K_Å": {"Na": 0.064, "Zn": 0.042, "Pt": 0.026, "O": 0.052}, "rms_displacement_by_axis_at_298_K_Å": {"Na": {"a": 0.116, "b": 0.113, "c": 0.098}, "Zn": {"a": 0.071, "b": 0.071, "c": 0.095}, "Pt": {"a": 0.052, "b": 0.054, "c": 0.069}, "O": {"a": 0.073, "b": 0.075, "c": 0.082}}}, "ground_state": {"method": "r²SCAN", "program": "dft", "energy_above_hull_meV_per_atom": 0, "magnetic_order": "none"}, "notes_on_the_results": {"notes": ["The zone's boundary is listed only where a wave doubles the cell. The softest mode there has 69% of its kinetic energy on Pt, 16% on O and 15% on Zn, and moves the atoms mostly along a. Zn moves furthest."]}, "run_times": {"this_property": ["r²SCAN single point, 23 runs (11 atoms, 192 k-points): 30 to 67 s each on 4 vCPUs (Intel Xeon), summing to 19 min.", "r²SCAN single point, 67 runs (22 atoms, 96 k-points): 8 to 34 s each on 16 vCPUs, summing to 22 min.", "r²SCAN DFPT permittivity and Born charges with their ground state (11 atoms, 5×5×5 k-mesh, further k-points of its own for the field's response): 8 s on 16 vCPUs (AMD EPYC).", "phonopy, phonon spectrum and thermal properties from given force constants (11 atoms): 6 s on 4 vCPUs (AMD EPYC).", "phonopy, phonon density of states from given force constants (11 atoms): 3 s on 4 vCPUs (AMD EPYC).", "phonopy, phonon dispersion from given force constants (11 atoms): 1 s on 4 vCPUs (AMD EPYC).", "Together these used 7.2 vCPU-hours."]}}